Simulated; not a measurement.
{"subject": "A step of wet etching: the Si–Si bond of SiH₂(NH₂)–SiH₃, attacked in water by HF₂⁻, with 3 further water molecules", "context": "The cluster is a free molecule that stands for one site of silicon-rich nitride, with no lattice to hold it. The etchant is met in buffered and dilute HF. Clusters and etchants are crossed systematically, so this needn't be a workable etch, and one step's rate isn't a film's etch rate.", "cluster_smiles": "N[SiH2:1][SiH3:2]", "etchant_smiles": "[F-:3].F", "numbered_atoms": "1 is the centre, 2 leaves it, and 3 or an atom like it attacks. Protons on N, O, S and halogens are free to move, so the names are of the starting forms.", "total_charge": -1, "method": {"search": "A learned potential (OrbMol-v2), with a correction for the solvent that we fitted to DFT, searched at random for the complexes, intermediates and saddles, with protons passing directly or by way of the other molecules. It kept only paths on which the named etchant breaks the named bond, though a water may bind the centre too, and which leave the cluster's other bonds whole. So an attack by another of the molecules, on another bond or on a capping group may be faster. Most of that search ran on a quicker network that we taught to copy the potential, which then refined the lowest. All structures are closed shells, so no path by way of radicals, or of the solid's own electrons and holes, was searched.", "structures_and_vibrations": "B3LYP-D4 in PySCF, in a C-PCM continuum of water with SMD's radii (but at least 2 Å for metals), then converged the lowest candidates, followed each saddle downhill to both its ends by relaxations in short steps, and gave the vibrations, by differences of its forces. Its basis is def2-SVP on H to F, and def2-TZVP on heavier atoms without the main groups' f functions, with diffuse functions on N, chalcogens and halogens. Every structure, vibration and energy here is from DFT or beyond. ", "energies": "Final energies are single points by PySCF, in the def2-TZVPD basis with density fitting, in SMD's continuum of water at 25 °C, with SMD18's radii for Br and I and at least 2 Å for each metal. Elements past Kr have def2's scalar-relativistic core potentials, and there is no other relativity, no spin–orbit coupling and no counterpoise correction. The second continuum is C-PCM, with 1.2 times the van der Waals radii (1.32 Å for H, and at least 2.4 Å for metals) and no surface tensions. The values in a vacuum are on the same structures. There most ions with two or more negative charges don't bind their last electrons, which only the basis holds in. CCSD(T) is a composite estimate of its basis limit in a vacuum, with ωB97M-V's solvation energy added: Hartree–Fock in quadruple zeta, MP2's correlation extrapolated from triple and quadruple zeta (both by PySCF), and Psi4's DLPNO-CCSD(T) less its local MP2 in triple zeta, with its normal cut-offs, but for a tight one on pairs and looser ones on triples. The bases are jun-cc-pV(n+d)Z for H, B to F and Al to Cl, cc-pwCVnZ for the d block, and aug-cc-pwCVnZ less its highest diffuse shell for the heavier p block, with core potentials from Cu on. The d block's outer cores and the heavier p block's d shells are correlated, and other cores are frozen. On 14 small reactions of ours, the local approximation was 0.014 eV (0.6% of their mean size) from canonical CCSD(T) on average, and at most 0.04 eV (3%), and bound every complex a little too weakly.", "charges_and_bond_orders": "Charges, Wiberg's bond orders (both in intrinsic atomic orbitals) and frontier levels are ωB97M-V's in SMD. Atoms are numbered by their lines in that point's own structure, and angles are in degrees.", "free_energies": "A free energy adds to each method's energy the zero-point and thermal terms of a rigid rotor and harmonic oscillator, with Grimme's free-rotor entropy for soft modes, at 1 mol/L. Each state is the lowest arrangement that was found for it, with no symmetry number or entropy of conformers, so values are for one bond. Changes of conformer and of hydrogen bonds, the moves of protons away from an intermediate's centre or within the reactants' and products' complexes, and a metal's uptake of water are all taken to be fast.", "barriers_and_rates": "The barrier is the largest rise in free energy along the path, from the separate reactants, their complex, or any intermediate that is reached before that rise's top. B3LYP-D4, with estimated thermal terms, judges which minima off the path are so reached. But where such a minimum seemed deep enough to raise the barrier, and its way in lay within about 30 kJ/mol of that top, ωB97M-V at 25 °C settles it for all methods. Every method's barrier is along the path that is lowest by ωB97M-V, which needn't be its own lowest. Rates are Eyring's, with no tunnelling or recrossing. The continuum is that of pure water at 25 °C at every temperature, which is a rough stand-in for a hot or concentrated bath, and its own entropy is counted in the energy. Bringing molecules together costs a gas's entropy here, so a barrier from the separate reactants probably grows too fast with temperature, by roughly 15 kJ/mol in 100 K, and these rates give no reliable activation energy."}, "known_errors": "These calculations missed their check against measurements, in every method. On 31 measured rates of molecules in water, ωB97M-V's barriers are 13 kJ/mol (17%) off on average, which is over a hundredfold in rate. It orders 49 of 53 clearly different pairs of molecules' rates rightly, but its differences are about as far off as the measured ones are large. Against 19 etch rates of Si, Ge and their compounds, each taken as one site's barrier, it's 27 kJ/mol (30%) off, and orders only 16 of 21 clear pairs rightly, so it doesn't predict selectivities. Its 22 activation energies are 30 kJ/mol (51%) too low on average. No molecule tested an oxidation, fluoride's attack on Si, or any bond of Si or Ge but Si–O, and nothing tested HfO₂, ZrO₂, a low-k film or any III–V compound but AlN. For Si–Si and Si–H bonds, ωB97M-V's barriers are 4 kJ/mol (5%) off on average against five etch rates of silicon, in baths with no oxidant. In our own tests, three new searches in place of the one, with an earlier and less thorough way of following them up, moved 102 barriers by 4 kJ/mol (6%) on average, 13 of them by over 10, and by at most 26. Converging and vibrating the structures again in a triple-zeta basis on every atom moved 21 smaller cases' barriers by 1.2 kJ/mol (1.4%) on average, and by at most 4. The forces leave out the grid's response. Adding it, on a finer grid, moved 34 structures' free energies by 0.3 kJ/mol on average (0.4% of a typical barrier), and by at most 3.", "separate_reactants": {"about": "The zero of every level is the cluster alone at 1 mol/L, and the etchant together with its waters at 1 mol/L, each in the continuum. The etchant's waters are arranged as in a further search, for forms with fewer hydrogen bonds, whose softer vibrations lower the free energy. ", "cluster": {"centre": "Si2", "centre's_charge": 0.8, "centre's_neighbours": [{"atoms": "Si2–Si3", "group": "SiH₃, which leaves", "length_ang": 2.358, "bond_order": 0.95, "charge": 0.33}, {"atoms": "Si2–N1", "group": "NH₂", "length_ang": 1.734, "bond_order": 0.85, "charge": -1.04, "hydrogen_bonds_accepted": 0, "angle_from_the_leaving_atom": 115}, {"atoms": "Si2–H6", "group": "H", "length_ang": 1.487, "bond_order": 0.93, "charge": -0.16, "angle_from_the_leaving_atom": 108}, {"atoms": "Si2–H7", "group": "H", "length_ang": 1.488, "bond_order": 0.93, "charge": -0.16, "angle_from_the_leaving_atom": 108}], "highest_filled_eV": -9.054, "lowest_empty_eV": 1.137}, "etchant_with_its_waters": {"molecules": "HF₂⁻ + 3 H₂O", "highest_filled_eV": -11.33, "imaginary_modes_counted_as_real_per_cm": ["52i"]}}, "mechanism": "associative: the centre takes a new group, and the bond breaks afterwards", "lowest_path_found": [{"point": "the reactants' complex", "molecules": "Si₂H₈N⁺ + 2 F⁻ + 3 H₂O", "free_energy_at_25_C_kJ_per_mol": {"ωB97M-V": 41.5, "PBE0-D3(BJ)": 36.1, "r²SCAN-D4": 30.5, "LC-ωPBE-D3(BJ)": 39.3, "CCSD(T)": 48.1, "ωB97M-V in C-PCM": 48.2}, "energy_without_thermal_terms_by_ωB97M-V_kJ_per_mol": -40.2, "centre": "Si2", "centre's_charge": 0.74, "centre's_neighbours": [{"atoms": "Si2–Si3", "group": "SiH₃, which leaves", "length_ang": 2.345, "bond_order": 1.0, "charge": 0.39}, {"atoms": "Si2–N1", "group": "NH₃", "length_ang": 1.815, "bond_order": 0.7, "charge": -0.82, "hydrogen_bonds_accepted": 0, "angle_from_the_leaving_atom": 109}, {"atoms": "Si2–H11", "group": "H", "length_ang": 1.481, "bond_order": 0.95, "charge": -0.13, "angle_from_the_leaving_atom": 113}, {"atoms": "Si2–H12", "group": "H", "length_ang": 1.481, "bond_order": 0.95, "charge": -0.13, "angle_from_the_leaving_atom": 113}]}, {"point": "saddle 1", "what": "Between the two ends of its descents, Si2–F5 forms.", "unstable_mode_per_cm": "73i", "that_mode_mostly_changes": ["Si2–F5"], "free_energy_at_25_C_kJ_per_mol": {"ωB97M-V": 49.8, "PBE0-D3(BJ)": 51.2, "r²SCAN-D4": 41.7, "LC-ωPBE-D3(BJ)": 51.3, "CCSD(T)": 59.3, "ωB97M-V in C-PCM": 58.3}, "energy_without_thermal_terms_by_ωB97M-V_kJ_per_mol": -36.7, "centre": "Si2", "centre's_charge": 0.74, "centre's_neighbours": [{"atoms": "Si2–Si3", "group": "SiH₃, which leaves", "length_ang": 2.34, "bond_order": 0.99, "charge": 0.42}, {"atoms": "Si2–N1", "group": "NH₃", "length_ang": 1.832, "bond_order": 0.67, "charge": -0.79, "hydrogen_bonds_accepted": 0, "angle_from_the_leaving_atom": 110}, {"atoms": "Si2–F5", "group": "F", "length_ang": 2.837, "bond_order": 0.04, "charge": -0.73, "hydrogen_bonds_accepted": 2, "angle_from_the_leaving_atom": 68}, {"atoms": "Si2–H11", "group": "H", "length_ang": 1.485, "bond_order": 0.93, "charge": -0.14, "angle_from_the_leaving_atom": 113}, {"atoms": "Si2–H12", "group": "H", "length_ang": 1.475, "bond_order": 0.95, "charge": -0.12, "angle_from_the_leaving_atom": 115}]}, {"point": "intermediate 1", "what": "an adduct", "molecules": "Si₂H₈NF + F⁻ + 3 H₂O", "free_energy_at_25_C_kJ_per_mol": {"ωB97M-V": -11.6, "PBE0-D3(BJ)": -7.6, "r²SCAN-D4": -13.7, "LC-ωPBE-D3(BJ)": -9.1, "CCSD(T)": -5.9, "ωB97M-V in C-PCM": -1.5}, "energy_without_thermal_terms_by_ωB97M-V_kJ_per_mol": -91.4, "centre": "Si2", "centre's_charge": 0.85, "centre's_neighbours": [{"atoms": "Si2–Si3", "group": "SiH₃, which leaves", "length_ang": 2.354, "bond_order": 0.97, "charge": 0.34}, {"atoms": "Si2–N1", "group": "NH₃", "length_ang": 2.075, "bond_order": 0.41, "charge": -0.77, "hydrogen_bonds_accepted": 0, "angle_from_the_leaving_atom": 92}, {"atoms": "Si2–F4", "group": "F", "length_ang": 1.777, "bond_order": 0.41, "charge": -0.63, "hydrogen_bonds_accepted": 2, "angle_from_the_leaving_atom": 91}, {"atoms": "Si2–H11", "group": "H", "length_ang": 1.482, "bond_order": 0.91, "charge": -0.17, "angle_from_the_leaving_atom": 120}, {"atoms": "Si2–H12", "group": "H", "length_ang": 1.482, "bond_order": 0.91, "charge": -0.17, "angle_from_the_leaving_atom": 120}]}, {"point": "saddle 2", "what": "Between the two ends of its descents, Si2–F5 forms.", "unstable_mode_per_cm": "129i", "that_mode_mostly_changes": ["Si2–F5"], "free_energy_at_25_C_kJ_per_mol": {"ωB97M-V": 13.3, "PBE0-D3(BJ)": 24.0, "r²SCAN-D4": 12.5, "LC-ωPBE-D3(BJ)": 23.7, "CCSD(T)": 25.4, "ωB97M-V in C-PCM": 16.7}, "energy_without_thermal_terms_by_ωB97M-V_kJ_per_mol": -70.7, "centre": "Si2", "centre's_charge": 0.94, "centre's_neighbours": [{"atoms": "Si2–Si3", "group": "SiH₃, which leaves", "length_ang": 2.367, "bond_order": 0.89, "charge": 0.29}, {"atoms": "Si2–N1", "group": "NH₃", "length_ang": 2.056, "bond_order": 0.42, "charge": -0.76, "hydrogen_bonds_accepted": 0, "angle_from_the_leaving_atom": 90}, {"atoms": "Si2–F4", "group": "F", "length_ang": 1.776, "bond_order": 0.42, "charge": -0.64, "hydrogen_bonds_accepted": 1, "angle_from_the_leaving_atom": 91}, {"atoms": "Si2–F5", "group": "F", "length_ang": 2.179, "bond_order": 0.18, "charge": -0.66, "hydrogen_bonds_accepted": 2, "angle_from_the_leaving_atom": 77}, {"atoms": "Si2–H11", "group": "H", "length_ang": 1.492, "bond_order": 0.83, "charge": -0.23, "angle_from_the_leaving_atom": 156}, {"atoms": "Si2–H12", "group": "H", "length_ang": 1.516, "bond_order": 0.83, "charge": -0.26, "angle_from_the_leaving_atom": 102}]}, {"point": "intermediate 2", "what": "an adduct", "molecules": "Si₂H₈NF₂⁻ + 3 H₂O", "free_energy_at_25_C_kJ_per_mol": {"ωB97M-V": -10.0, "PBE0-D3(BJ)": 0.2, "r²SCAN-D4": -13.2, "LC-ωPBE-D3(BJ)": 2.5, "CCSD(T)": -0.9, "ωB97M-V in C-PCM": -6.1}, "energy_without_thermal_terms_by_ωB97M-V_kJ_per_mol": -93.6, "centre": "Si2", "centre's_charge": 1.02, "centre's_neighbours": [{"atoms": "Si2–Si3", "group": "SiH₃, which leaves", "length_ang": 2.419, "bond_order": 0.85, "charge": 0.2}, {"atoms": "Si2–N1", "group": "NH₃", "length_ang": 2.052, "bond_order": 0.39, "charge": -0.75, "hydrogen_bonds_accepted": 0, "angle_from_the_leaving_atom": 92}, {"atoms": "Si2–F4", "group": "F", "length_ang": 1.782, "bond_order": 0.4, "charge": -0.64, "hydrogen_bonds_accepted": 1, "angle_from_the_leaving_atom": 175}, {"atoms": "Si2–F5", "group": "F", "length_ang": 1.783, "bond_order": 0.39, "charge": -0.64, "hydrogen_bonds_accepted": 1, "angle_from_the_leaving_atom": 92}, {"atoms": "Si2–H11", "group": "H", "length_ang": 1.527, "bond_order": 0.8, "charge": -0.27, "angle_from_the_leaving_atom": 93}, {"atoms": "Si2–H12", "group": "H", "length_ang": 1.53, "bond_order": 0.79, "charge": -0.29, "angle_from_the_leaving_atom": 91}]}, {"point": "saddle 3", "what": "Between the two ends of its descents, Si2–Si3 breaks.", "unstable_mode_per_cm": "110i", "that_mode_mostly_changes": ["Si2–Si3"], "free_energy_at_25_C_kJ_per_mol": {"ωB97M-V": 17.7, "PBE0-D3(BJ)": 27.9, "r²SCAN-D4": 17.3, "LC-ωPBE-D3(BJ)": 39.7, "CCSD(T)": 29.1, "ωB97M-V in C-PCM": 17.6}, "energy_without_thermal_terms_by_ωB97M-V_kJ_per_mol": -62.4, "centre": "Si2", "centre's_charge": 1.32, "centre's_neighbours": [{"atoms": "Si2–Si3", "group": "SiH₃, which leaves", "length_ang": 3.021, "bond_order": 0.31, "charge": -0.2}, {"atoms": "Si2–N1", "group": "NH₃", "length_ang": 2.029, "bond_order": 0.41, "charge": -0.76, "hydrogen_bonds_accepted": 0, "angle_from_the_leaving_atom": 88}, {"atoms": "Si2–F4", "group": "F", "length_ang": 1.73, "bond_order": 0.46, "charge": -0.63, "hydrogen_bonds_accepted": 1, "angle_from_the_leaving_atom": 90}, {"atoms": "Si2–F5", "group": "F", "length_ang": 1.676, "bond_order": 0.52, "charge": -0.64, "hydrogen_bonds_accepted": 0, "angle_from_the_leaving_atom": 167}, {"atoms": "Si2–H11", "group": "H", "length_ang": 1.475, "bond_order": 0.82, "charge": -0.24, "angle_from_the_leaving_atom": 90}, {"atoms": "Si2–H12", "group": "H", "length_ang": 1.482, "bond_order": 0.8, "charge": -0.23, "angle_from_the_leaving_atom": 65}]}, {"point": "intermediate 3", "what": "an intermediate with the bond broken and a new group on the centre", "molecules": "SiH₅NF₂ + SiH₃⁻ + 3 H₂O", "free_energy_at_25_C_kJ_per_mol": {"ωB97M-V": 1.0, "PBE0-D3(BJ)": 12.5, "r²SCAN-D4": 3.5, "LC-ωPBE-D3(BJ)": 28.4, "CCSD(T)": 10.0, "ωB97M-V in C-PCM": -1.3}, "energy_without_thermal_terms_by_ωB97M-V_kJ_per_mol": -77.2, "centre": "Si2", "centre's_charge": 1.43, "centre's_neighbours": [{"atoms": "Si2–Si3", "group": "SiH₃, which leaves", "length_ang": 4.732, "bond_order": 0, "charge": -0.3}, {"atoms": "Si2–N1", "group": "NH₃", "length_ang": 2.001, "bond_order": 0.43, "charge": -0.78, "hydrogen_bonds_accepted": 0, "angle_from_the_leaving_atom": 80}, {"atoms": "Si2–F4", "group": "F", "length_ang": 1.701, "bond_order": 0.5, "charge": -0.66, "hydrogen_bonds_accepted": 0, "angle_from_the_leaving_atom": 100}, {"atoms": "Si2–F5", "group": "F", "length_ang": 1.659, "bond_order": 0.57, "charge": -0.59, "hydrogen_bonds_accepted": 1, "angle_from_the_leaving_atom": 106}, {"atoms": "Si2–H11", "group": "H", "length_ang": 1.478, "bond_order": 0.87, "charge": -0.22, "angle_from_the_leaving_atom": 134}, {"atoms": "Si2–H12", "group": "H", "length_ang": 1.476, "bond_order": 0.86, "charge": -0.23, "angle_from_the_leaving_atom": 13}]}, {"point": "saddle 4", "what": "Between the two ends of its descents, H18 moves from O6 to Si3.", "unstable_mode_per_cm": "1338i", "that_mode_mostly_changes": ["O6–H18", "Si3–H18"], "free_energy_at_25_C_kJ_per_mol": {"ωB97M-V": 21.1, "PBE0-D3(BJ)": 26.6, "r²SCAN-D4": 8.6, "LC-ωPBE-D3(BJ)": 40.1, "CCSD(T)": 30.3, "ωB97M-V in C-PCM": 17.1}, "energy_without_thermal_terms_by_ωB97M-V_kJ_per_mol": -41.9, "centre": "Si2", "centre's_charge": 1.43, "centre's_neighbours": [{"atoms": "Si2–Si3", "group": "SiH₃, which leaves", "length_ang": 4.138, "bond_order": 0, "charge": 0.03}, {"atoms": "Si2–N1", "group": "NH₃", "length_ang": 1.986, "bond_order": 0.45, "charge": -0.79, "hydrogen_bonds_accepted": 0, "angle_from_the_leaving_atom": 87}, {"atoms": "Si2–F4", "group": "F", "length_ang": 1.659, "bond_order": 0.56, "charge": -0.59, "hydrogen_bonds_accepted": 1, "angle_from_the_leaving_atom": 72}, {"atoms": "Si2–F5", "group": "F", "length_ang": 1.705, "bond_order": 0.5, "charge": -0.66, "hydrogen_bonds_accepted": 0, "angle_from_the_leaving_atom": 91}, {"atoms": "Si2–H11", "group": "H", "length_ang": 1.479, "bond_order": 0.87, "charge": -0.22, "angle_from_the_leaving_atom": 170}, {"atoms": "Si2–H12", "group": "H", "length_ang": 1.477, "bond_order": 0.86, "charge": -0.23, "angle_from_the_leaving_atom": 47}], "other_changing_bonds": [{"atoms": "Si3–H18", "length_ang": 1.804, "bond_order": 0.61}, {"atoms": "O6–H18", "length_ang": 1.292, "bond_order": 0.35}]}, {"point": "the products' complex", "molecules": "SiH₆NOF + SiH₄ + F⁻ + 2 H₂O", "free_energy_at_25_C_kJ_per_mol": {"ωB97M-V": -121.1, "PBE0-D3(BJ)": -95.9, "r²SCAN-D4": -116.8, "LC-ωPBE-D3(BJ)": -105.8, "CCSD(T)": -111.1, "ωB97M-V in C-PCM": -117.9}, "energy_without_thermal_terms_by_ωB97M-V_kJ_per_mol": -195.2, "centre": "Si2", "centre's_charge": 1.38, "centre's_neighbours": [{"atoms": "Si2–Si3", "group": "SiH₄, which leaves", "length_ang": 4.029, "bond_order": 0, "charge": 0.57}, {"atoms": "Si2–N1", "group": "NH₃", "length_ang": 2.064, "bond_order": 0.39, "charge": -0.77, "hydrogen_bonds_accepted": 0}, {"atoms": "Si2–F4", "group": "F", "length_ang": 1.718, "bond_order": 0.47, "charge": -0.67, "hydrogen_bonds_accepted": 0}, {"atoms": "Si2–O7", "group": "OH", "length_ang": 1.657, "bond_order": 0.75, "charge": -0.95, "hydrogen_bonds_accepted": 0}, {"atoms": "Si2–H11", "group": "H", "length_ang": 1.486, "bond_order": 0.85, "charge": -0.24}, {"atoms": "Si2–H12", "group": "H", "length_ang": 1.484, "bond_order": 0.84, "charge": -0.25}]}], "barrier": {"at_25_C_kJ_per_mol": {"ωB97M-V": 49.8, "PBE0-D3(BJ)": 51.2, "r²SCAN-D4": 41.7, "LC-ωPBE-D3(BJ)": 51.3, "CCSD(T)": 59.3, "ωB97M-V in C-PCM": 58.3}, "range_over_the_methods_kJ_per_mol": 17.6, "that_range_as_percent_of_ωB97M-V's_barrier": 35, "by_ωB97M-V_it_runs": "from the separate reactants to saddle 1", "its_parts_by_ωB97M-V_kJ_per_mol": {"energy_in_a_vacuum": 2.3, "the_continuum": -39.0, "zero_point_energy": 24.0, "thermal_enthalpy": -8.2, "minus_T_times_entropy": 70.7}, "the_same_rise_by_the_structures'_B3LYP-D4_kJ_per_mol": 47.9}, "rates": [{"celsius": 25, "barrier_by_ωB97M-V_kJ_per_mol": 49.8, "log10_of_the_rate_per_second_with_1_mol_per_L_of_etchant": {"ωB97M-V": 4.1, "PBE0-D3(BJ)": 3.8, "r²SCAN-D4": 5.5, "LC-ωPBE-D3(BJ)": 3.8, "CCSD(T)": 2.4, "ωB97M-V in C-PCM": 2.6}, "log10_of_the_dilute_rate_constant_from_the_separate_reactants_by_ωB97M-V_L_per_mol_s": 4.1}, {"celsius": 80, "barrier_by_ωB97M-V_kJ_per_mol": 62.2, "log10_of_the_rate_per_second_with_1_mol_per_L_of_etchant": {"ωB97M-V": 3.7, "PBE0-D3(BJ)": 3.5, "r²SCAN-D4": 4.9, "LC-ωPBE-D3(BJ)": 3.4, "CCSD(T)": 2.3, "ωB97M-V in C-PCM": 2.4}}], "net_reaction": {"about": "That bond's reaction with the neutral reagent, between separate molecules in the continuum with no explicit water, each at 1 mol/L but for water, which is pure. Against eight measured equilibria, ωB97M-V's net reactions are 28 kJ/mol (109%) too favourable for the four in which HF replaces a borate's OH, and 6 (47%) off on average for the rest. Against the NBS tables (Wagman et al., J. Phys. Chem. Ref. Data 11, Suppl. 2, 1982), ωB97M-V in SMD hydrates a lone HF 14 kJ/mol (43%) too weakly, and a water 4 kJ/mol (16%) too strongly, which by itself makes the side with HF too high.", "smiles": "F + N[SiH2][SiH3] >> N[SiH2]F + [SiH4]", "free_energy_at_25_C_kJ_per_mol": {"ωB97M-V": -156.1, "PBE0-D3(BJ)": -132.1, "r²SCAN-D4": -148.7, "LC-ωPBE-D3(BJ)": -141.3, "CCSD(T)": -150.2, "ωB97M-V in C-PCM": -157.0}, "energy_without_thermal_terms_by_ωB97M-V_kJ_per_mol": -151.7}, "starts_in_the_search": 9217, "series": ["Si–SiH₃, with H or NH₂ on the centre, in which what changes is the number of NH₂ groups on the centre", "SiH₂(NH₂)–SiH₃ with each etchant"], "structures_ang": {"the separate cluster": ["N -1.216 -0.726 1.292", "Si -0.247 0.574 0.681", "Si 0.958 0.098 -1.290", "H -2.019 -1.020 0.734", "H -0.733 -1.554 1.643", "H -1.149 1.726 0.414", "H 0.721 0.958 1.743", "H 0.033 -0.290 -2.392", "H 1.900 -1.036 -1.072", "H 1.752 1.271 -1.752"], "the reactants' complex": ["N 0.583 0.813 -0.719", "Si -0.067 0.667 -2.407", "Si -1.834 -0.876 -2.406", "F 1.241 -1.510 0.298", "F -1.275 1.324 1.031", "O 0.573 1.677 2.902", "O 2.343 -0.470 2.392", "O -1.236 -1.341 1.342", "H 1.357 1.483 -0.641", "H 0.931 -0.128 -0.347", "H 1.071 0.233 -3.250", "H -0.498 2.028 -2.799", "H -1.350 -2.209 -1.972", "H -2.347 -0.965 -3.797", "H -2.919 -0.411 -1.508", "H 1.185 0.923 2.748", "H -0.140 1.561 2.224", "H -0.178 1.112 -0.022", "H 2.299 -1.126 3.103", "H 1.936 -0.921 1.596", "H -1.338 -0.362 1.264", "H -0.338 -1.503 0.968"], "saddle 1": ["N 0.985 -0.067 -0.815", "Si -0.308 -0.030 -2.113", "Si -1.302 2.088 -2.169", "F 1.115 -2.334 0.434", "F -1.254 0.764 0.442", "O 0.266 1.234 2.539", "O 1.873 -1.108 2.600", "O -1.446 -1.781 1.137", "H 1.900 0.277 -1.125", "H 1.111 -1.044 -0.376", "H 0.449 -0.358 -3.348", "H -1.231 -1.142 -1.815", "H -2.719 2.031 -1.742", "H -1.271 2.605 -3.567", "H -0.531 3.034 -1.325", "H 0.813 0.419 2.582", "H -0.345 1.083 1.770", "H 0.643 0.526 -0.044", "H 1.631 -1.665 3.355", "H 1.599 -1.631 1.794", "H -1.439 -0.821 0.886", "H -0.538 -2.081 0.901"], "intermediate 1": ["N -0.311 -3.655 -0.360", "Si 0.646 -1.815 -0.286", "Si -1.403 -0.664 -0.427", "F 1.551 -0.287 -0.220", "F 0.752 3.612 0.597", "O 1.247 2.195 -1.555", "O 1.492 1.507 1.980", "O -1.820 3.488 0.825", "H 0.374 -4.417 -0.314", "H -0.962 -3.804 0.419", "H 1.169 -2.253 1.029", "H 1.349 -2.246 -1.517", "H -2.585 -1.567 -0.357", "H -1.517 0.327 0.678", "H -1.482 0.088 -1.709", "H -0.847 -3.799 -1.222", "H 1.058 2.761 -0.759", "H 1.371 1.303 -1.183", "H 1.216 2.327 1.488", "H 1.543 0.827 1.284", "H -0.824 3.530 0.736", "H -2.019 2.542 0.873"], "saddle 2": ["N -0.420 1.791 1.750", "Si 0.501 0.011 1.290", "Si 1.394 0.966 -0.682", "F 1.187 -1.576 0.881", "F -1.101 -0.299 -0.154", "O -2.693 1.732 -0.393", "O -1.093 -2.198 -1.994", "O 1.501 -3.143 -1.278", "H -0.756 1.774 2.717", "H -1.238 1.964 1.151", "H -0.537 -0.634 2.146", "H 1.566 0.344 2.316", "H 2.791 1.488 -0.504", "H 0.617 2.143 -1.184", "H 1.486 0.018 -1.831", "H 0.192 2.608 1.666", "H -2.142 0.904 -0.352", "H -3.553 1.479 -0.026", "H -0.210 -2.604 -1.866", "H -1.113 -1.479 -1.313", "H 1.448 -2.551 -0.494", "H 2.171 -2.738 -1.848"], "intermediate 2": ["N -0.176 1.330 -0.082", "Si 1.294 0.208 -0.971", "Si -0.126 -0.268 -2.870", "F 2.212 0.576 0.512", "F 0.610 -1.158 -0.051", "O -1.939 -1.706 0.494", "O 1.141 0.292 2.954", "O -1.643 -0.067 2.790", "H -0.878 0.784 0.426", "H -0.677 1.893 -0.774", "H 2.426 -0.668 -1.502", "H 1.769 1.514 -1.611", "H -0.664 -1.667 -3.001", "H -1.356 0.584 -3.047", "H 0.627 -0.059 -4.156", "H 0.228 1.985 0.594", "H -2.486 -1.297 -0.193", "H -1.010 -1.549 0.205", "H 1.559 0.346 2.063", "H 1.561 -0.470 3.382", "H -0.666 0.037 2.826", "H -1.804 -0.641 2.011"], "saddle 3": ["N -0.858 0.882 -2.324", "Si -1.470 -0.298 -0.791", "Si 1.286 -1.532 -0.787", "F -1.923 -1.317 0.531", "F -3.045 0.179 -1.111", "O 0.638 1.340 2.977", "O 1.597 1.589 0.413", "O -0.471 -1.232 2.907", "H -1.121 1.863 -2.185", "H -1.251 0.590 -3.224", "H -0.992 0.759 0.120", "H -1.305 -1.456 -1.701", "H 0.781 -2.894 -0.345", "H 1.461 -1.819 -2.272", "H 2.745 -1.694 -0.359", "H 0.161 0.857 -2.421", "H 0.990 1.484 2.064", "H -0.058 2.006 3.084", "H -0.970 -1.271 2.068", "H 1.336 0.706 0.034", "H 2.567 1.582 0.391", "H -0.096 -0.323 2.930"], "intermediate 3": ["N 2.136 1.211 0.003", "Si 1.983 -0.451 1.108", "Si -1.239 -1.387 -2.229", "F 1.803 -1.821 2.100", "F 1.218 0.505 2.227", "O -2.389 -1.397 0.913", "O -0.631 1.982 -0.743", "O -1.556 1.089 1.713", "H 1.208 1.578 -0.279", "H 2.636 1.969 0.480", "H 3.460 -0.491 1.161", "H 1.170 -1.022 0.016", "H -2.000 -1.646 -3.529", "H -0.654 -0.035 -2.662", "H 0.001 -2.208 -2.579", "H 2.654 1.019 -0.861", "H -3.355 -1.486 0.875", "H -2.094 -1.438 -0.051", "H -1.887 0.189 1.466", "H -0.763 1.228 -1.348", "H -1.022 1.684 0.114", "H -0.680 0.927 2.104"], "saddle 4": ["N -1.000 -1.557 0.678", "Si 0.905 -2.106 0.582", "Si 1.354 0.691 -2.434", "F 1.246 -0.648 1.297", "F 2.566 -2.487 0.521", "O -1.346 0.760 -0.923", "O -1.512 2.655 0.890", "O -0.222 1.242 2.888", "H -1.602 -2.315 0.338", "H -1.311 -1.346 1.632", "H 0.592 -3.234 1.486", "H 0.757 -2.169 -0.887", "H 1.497 -0.396 -3.475", "H 1.785 1.910 -3.221", "H 2.574 0.443 -1.577", "H -1.202 -0.715 0.088", "H -2.026 0.780 -1.615", "H -0.229 0.757 -1.573", "H 0.295 0.588 2.387", "H -0.981 3.402 0.578", "H -1.464 1.969 0.149", "H -0.675 1.775 2.192"], "the products' complex": ["N -0.153 -1.378 1.001", "Si -1.907 -0.666 0.179", "Si -0.403 3.072 0.184", "F -3.429 -0.124 -0.407", "F 1.445 -0.300 -1.497", "O 1.460 -2.864 -1.193", "O -1.084 0.000 -1.096", "O 2.814 0.471 0.573", "H 0.519 -0.639 1.233", "H -0.367 -1.868 1.875", "H -2.313 -2.095 0.122", "H -2.051 0.089 1.448", "H -1.875 2.920 0.095", "H 0.206 2.955 -1.162", "H -0.091 4.415 0.737", "H 0.341 -2.046 0.392", "H 1.482 -1.885 -1.388", "H 0.840 -3.235 -1.838", "H -0.098 -0.117 -1.199", "H 2.228 1.058 1.073", "H 0.161 2.042 1.088", "H 2.275 0.195 -0.221"]}, "run_times": ["search by a learned potential (OrbMol-v2) plus a model of solvation, 2 runs (12 to 22 atoms): 333 to 1,020 s each on 16 vCPUs (AMD EPYC, Intel Xeon).", "convergence of saddles, with the descents to their ends, by B3LYP-D4 in C-PCM water, in PySCF, 4 runs (22 atoms): 323 to 637 s each on 8 vCPUs (AMD EPYC, Intel Xeon).", "relaxation of the lowest candidates by B3LYP-D4 in C-PCM water, in PySCF, 5 runs (22 atoms): 278 to 354 s each on 8 vCPUs (AMD EPYC, Intel Xeon).", "vibrations by B3LYP-D4 in C-PCM water, in PySCF, 9 runs (22 atoms): 323 to 585 s each on 16 vCPUs (AMD EPYC, Intel Xeon).", "search by a learned potential (OrbMol-v2) plus a model of solvation, 4 runs (2 to 10 atoms): 11 to 33 s each on 4 vCPUs (AMD EPYC, Intel Xeon).", "relaxation of the lowest candidates by B3LYP-D4 in C-PCM water, in PySCF, 5 runs (2 to 12 atoms): 12 to 105 s each on 4 vCPUs (AMD EPYC).", "vibrations by B3LYP-D4 in C-PCM water, in PySCF, 5 runs (2 to 12 atoms): 7 to 189 s each on 4 vCPUs (AMD EPYC).", "def2-TZVPD single points in PySCF, in four functionals in SMD water, and in ωB97M-V also in C-PCM and a vacuum, 14 runs (2 to 22 atoms): 11 to 541 s each on 4 vCPUs (AMD EPYC, Intel Xeon)."]}